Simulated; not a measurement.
{"formula": "Ag2As2O7", "space_group": "C2/c", "property": "relaxed structure and formation energy", "method": {"name": "r²SCAN", "program": "dft", "known_error": "On oxides and halides in our tests, it missed measured formation enthalpies by 0.07 eV per atom and volumes by 1% on average. Its competing phases and elements may have used any of our builds. Put on one zero, their energies agreed within 0.13 meV per atom in nine of ten, but about one magnetic run in fifty ended in another state."}, "notes": ["A learned potential took the relaxation's first steps, and DFT finished it. No distortion of lower symmetry was looked for, except any that an order of spins or orbitals brings, so the crystal may be unstable against one.", "The hull is built from a list of measured and predicted phases of these elements, in the same method. Most of those were relaxed by a learned potential and then loosely by DFT, which in a few left the potential's cell as it was.", "In our tests the cohesive energies of 22 transition metals missed by 0.4 eV per atom on average, and a compound carries its elements' errors in proportion.", "A label such as O1 counts that element's sites, in the structure's order.", "The formation energy is relative to fcc Ag, black As (not its usual form) and O₂ molecules.", "Its gap is called direct or indirect in the zone of the magnetic cell, which is twice as large as the crystal's primitive cell and folds its bands.", "r²SCAN can choose the wrong magnetic order, or give one to a crystal that really has none."], "caution": "Some of these results are doubtful; see the notes after them.", "values": {"formation_energy_eV_per_atom": -0.86, "energy_above_hull_meV_per_atom": 48, "cohesive_energy_eV_per_atom": 3.71, "band_gap_eV": 0.71, "gap_is_direct": false, "least_direct_gap_eV": 0.82, "density_g_per_cm3": 4.98, "volume_Å3_per_atom": 14.46, "magnetic_order": "antiferromagnetic", "kind_of_order_is_decided_in_this_method": true, "net_moment_μB_per_formula_unit": 0.0, "dimensions_of_bonding": 3, "is_polar": false, "nearest_neighbours_Å": {"As–O": 1.66, "Ag–O": 2.08}, "neighbours": {"Ag": "5 O (4 at 2.08 to 2.20 and 1 at 2.59 Å)", "As": "4 O at 1.66 to 1.76 Å [AsO₄ tetrahedron, angles 101 to 116°]", "O1": "2 As at 1.76 Å (133° apart)", "O2": "1 As at 1.67 Å and 2 Ag at 2.14 and 2.59 Å", "O3": "1 As at 1.66 Å and 1 Ag at 2.08 Å (As–O–Ag 135°)", "O4": "1 As at 1.71 Å and 2 Ag at 2.14 and 2.20 Å"}, "shortest_distances_of_other_pairs_Å": {"Ag–Ag": 3.48}, "lowest_mixture_of_other_formulas": [{"formula": "AgAs2O6", "space_group": "C2/c", "share_of_atoms": 0.545, "formation_energy_eV_per_atom": -1.049, "structure_is_from": "our own calculations"}, {"formula": "Ag2AsO4", "space_group": "Fddd", "share_of_atoms": 0.424, "formation_energy_eV_per_atom": -0.79, "structure_is_by_analogy": true}, {"formula": "O2", "space_group": "C2/m", "share_of_atoms": 0.03, "formation_energy_eV_per_atom": -0.028, "structure_is_from": "the Materials Project"}], "energy_above_that_mixture_meV_per_atom": 48}, "structure": {"cell": {"a": 7.799, "b": 8.917, "c": 10.066, "beta": 114.62}, "sites": [["Ag", "8f", 0.2151, 0.057, 0.4909], ["As", "8f", 0.2228, 0.2553, 0.7886], ["O", "4e", 0, 0.666, 0.25], ["O", "8f", 0.1315, 0.1336, 0.0792], ["O", "8f", 0.2374, 0.0731, 0.8269], ["O", "8f", 0.2478, 0.2446, 0.3702]], "relaxed_in": "r²SCAN", "before_relaxation": {"source": "a guess, made by putting other elements into another crystal's structure, and relaxing or resizing it with learned potentials", "space_group": "C2/c", "cell": {"a": 7.834, "b": 8.907, "c": 10.055, "beta": 112.53}, "sites": [["Ag", "8f", 0.211, 0.0545, 0.4884], ["As", "8f", 0.2192, 0.2566, 0.7861], ["O", "4e", 0, 0.6628, 0.25], ["O", "8f", 0.1369, 0.1359, 0.0828], ["O", "8f", 0.2278, 0.0732, 0.8207], ["O", "8f", 0.2483, 0.2452, 0.3725]]}}, "notes_on_the_results": {"notes": ["Through its 5 O, Ag shares edges with 2 Ag, and corners with 5 As. Through its 4 O, As shares corners with 5 Ag and 1 As (As–O–As 133°).", "Learned potentials relaxed some other structures of this formula and put them higher, and DFT didn't calculate them. The nearest is in space group P2_1/c, and is estimated to lie about 70 meV per atom higher.", "The relaxed crystal is itself among the listed phases, one built by analogy with a form of Cu₂As₂O₇.", "Without a U, the gap in r²SCAN of a compound with moments on an open d shell can be several times too narrow."]}, "run_times": {"relaxation_and_ground_state": ["The learned potential PET-MAD, first guess at the structure, which DFT may not use (22 atoms): 14 s on 4 vCPUs (AMD EPYC).", "r²SCAN single point, 5 runs (22 atoms): from 12 s (75 k-points, light settings) to 34 s (30 k-points, spin-polarised) on 4 vCPUs (AMD EPYC), summing to 99 s.", "r²SCAN single point, 10 runs: from 13 s (44 atoms, 36 k-points, spin-polarised, light settings) to 24 s (44 atoms, 60 k-points, spin-polarised) on 16 vCPUs (AMD EPYC), summing to 2.7 min.", "r²SCAN relaxation, 6 runs: from 12 s (22 atoms, 120 k-points, 2 steps) to 90 s (44 atoms, 36 k-points, spin-polarised, 9 steps) on 16 vCPUs (AMD EPYC), summing to 4.0 min.", "r²SCAN single point (22 atoms, 75 k-points, spin-polarised, light settings): 44 s on 16 vCPUs (AMD EPYC).", "r²SCAN single point with band energies, 2 runs (44 atoms, 60 k-points, spin-polarised): 47 s (bands at 24 k-points) and 1.7 min (bands at 99 k-points) on 16 vCPUs (AMD EPYC).", "Together these used 2.8 vCPU-hours."]}}